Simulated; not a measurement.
{"formula": "C12H10CoN8", "space_group": "P-1", "property": "magnetic ground state among collinear orders", "method": {"name": "r²SCAN+rVV10", "program": "dft", "known_error": "On insulators without a U in our tests, it told rightly whether a magnet has a net moment or is an antiferromagnet in 124 of 135, missed measured ordered moments by 0.4 μB on average, and gave an order to 9 of 22 that really have none. Its competing phases and elements may have used one too. Put on one zero, their energies agreed within 0.13 meV per atom in nine of ten, but about one magnetic run in fifty ended in another state."}, "notes": ["The moments are spins alone, and a site's is that within a sphere whose radius is about 0.4 of its atom's shortest bond.", "A label such as N4 counts that element's sites, in the structure's order.", "r²SCAN makes azides too stable beside N₂. So an azide can seem stable though the real one would release energy by giving off N₂.", "Without a U, the gap in r²SCAN+rVV10 of a compound with moments on an open d shell can be several times too narrow."], "caution": "Some of these results are doubtful; see the notes after them.", "structure": {"cell": {"a": 8.167, "b": 8.239, "c": 10.08, "alpha": 87.01, "beta": 68.85, "gamma": 77.9}, "sites": [["Co", "2i", 0.1903, 0.4844, 0.0243], ["C", "2i", 0.0092, 0.931, 0.6982], ["C", "2i", 0.0126, 0.3892, 0.3245], ["C", "2i", 0.0979, 0.1485, 0.1872], ["C", "2i", 0.094, 0.6824, 0.5574], ["C", "2i", 0.1081, 0.8454, 0.5707], ["C", "2i", 0.1982, 0.9133, 0.0121], ["C", "2i", 0.2131, 0.06, 0.0545], ["C", "2i", 0.3182, 0.8257, 0.8799], ["C", "2i", 0.3933, 0.598, 0.7297], ["C", "2i", 0.4466, 0.8997, 0.7768], ["C", "2i", 0.4534, 0.1797, 0.353], ["C", "2i", 0.4837, 0.3327, 0.3786], ["N", "2i", 0.0781, 0.3791, 0.9033], ["N", "2i", 0.1041, 0.3103, 0.1984], ["N", "2i", 0.1566, 0.3003, 0.7942], ["N", "2i", 0.2312, 0.2255, 0.6884], ["N", "2i", 0.271, 0.6038, 0.1601], ["N", "2i", 0.2978, 0.6711, 0.8578], ["N", "2i", 0.4151, 0.6343, 0.1181], ["N", "2i", 0.4431, 0.3315, 0.922], ["H", "2i", 0.0121, 0.0602, 0.7091], ["H", "2i", 0.0256, 0.5164, 0.3298], ["H", "2i", 0.0902, 0.8533, 0.0749], ["H", "2i", 0.1649, 0.6119, 0.4583], ["H", "2i", 0.1921, 0.9058, 0.4818], ["H", "2i", 0.319, 0.1212, 0.9895], ["H", "2i", 0.3557, 0.1237, 0.4351], ["H", "2i", 0.3722, 0.4759, 0.715], ["H", "2i", 0.4118, 0.3969, 0.4805], ["H", "2i", 0.4632, 0.0215, 0.7979]], "relaxed_in": "r²SCAN+rVV10", "starting_structure": "a measured one from the Crystallography Open Database"}, "values": {"magnetic_order": "antiferromagnetic", "kind_of_order_is_decided_in_this_method": true, "net_moment_μB_per_formula_unit": 0.0, "site_moments_μB": {"Co": [2.46, -2.46], "N4": [0.04, -0.04]}, "list_of_orders": [{"order": "the ground state's order (spins opposed in none of the Co–Co pairs at 3.26 Å, all at 4.99 Å, all at 8.23 Å and all at 8.92 Å)", "energy_meV_per_magnetic_atom": -13.9}, {"order": "spins opposed in none of the Co–Co pairs at 3.26 Å, all at 4.99 Å, none at 8.23 Å and all at 8.92 Å", "energy_meV_per_magnetic_atom": -13.9}, {"order": "spins opposed in none of the Co–Co pairs at 3.26 Å, all at 4.99 Å, all at 8.23 Å and none at 8.92 Å", "energy_meV_per_magnetic_atom": -13.9}, {"order": "spins opposed in none of the Co–Co pairs at 3.26 Å, all at 4.99 Å, none at 8.23 Å and none at 8.92 Å", "energy_meV_per_magnetic_atom": -13.9}, {"order": "spins opposed in all of the Co–Co pairs at 3.26 Å, all at 4.99 Å, none at 8.23 Å and all at 8.92 Å", "energy_meV_per_magnetic_atom": -2.8}, {"order": "parallel spins", "energy_meV_per_magnetic_atom": 0}]}, "ground_state": {"method": "r²SCAN+rVV10", "program": "dft", "energy_above_hull_meV_per_atom": 303}, "notes_on_the_results": {"notes": ["By their coarse meshes of k-points, the list's energies can be several meV off.", "Spins are parallel out to 3.27 Å, and opposed in all of the Co–Co pairs at 4.96 Å. The spins form (111) layers 2.4 to 3.6 Å apart, two up and two down.", "This is the lowest state found from 17 collinear starts. The list's distances and energies, per Co, are from rougher runs with fewer k-points, on the structure relaxed from parallel spins. With the two compared states relaxed and with the full k-points, this state lies 16.5 meV per Co below parallel spins. The list leaves out further states, from −2.7 up."]}}